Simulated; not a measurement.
{"formula": "Sc4Co7Si6", "space_group": "Im-3m", "property": "magnetic ground state among collinear orders", "method": {"name": "r²SCAN", "program": "dft", "known_error": "On metals of V to Ni other than oxides and halides in our tests, it told rightly whether a magnet has a net moment or is an antiferromagnet in 82 of 96, made strong magnets' net moments 14% too large on average, and gave moments to 13 of 22 that have no magnetic order. Its competing phases and elements may have used any of our builds. Put on one zero, their energies agreed within 0.13 meV per atom in nine of ten, but about one magnetic run in fifty ended in another state."}, "notes": ["The moments are spins alone, and a site's is that within a sphere whose radius is about 0.4 of its atom's shortest bond.", "A label such as Co2 counts that element's sites, in the structure's order.", "r²SCAN puts the magnetic metals Cr, Fe and Co too low in energy beside many of their compounds, so one that has been made can seem unstable, most of all where that element is among its competing phases.", "Plain r²SCAN's moments in the antiferromagnetic metals that we tested were about right where the measured ones are large, but 1 to 2 μB too high where those are about 2 μB or less. Plain r²SCAN also gives moments, small or large, to many metals that have no magnetic order."], "caution": "Some of these results are doubtful; see the notes after them.", "structure": {"cell": {"a": 7.653}, "sites": [["Sc", "8c", 0.25, 0.25, 0.25], ["Co", "2a", 0, 0, 0], ["Co", "12d", 0.25, 0, 0.5], ["Si", "12e", 0.3232, 0, 0]], "relaxed_in": "r²SCAN", "starting_structure": "a calculated one from the Open Quantum Materials Database"}, "values": {"magnetic_order": "antiferromagnetic", "kind_of_order_is_decided_in_this_method": true, "net_moment_μB_per_formula_unit": 0.0, "site_moments_μB": {"Co2": [0.57, -0.57, 0.41, -0.41]}, "list_of_orders": [{"order": "the ground state's order (spins opposed in 1/3 of the Co2–Co2 pairs at 2.70 Å)", "energy_meV_per_magnetic_atom": -3.5}, {"order": "no moments", "energy_meV_per_magnetic_atom": 0}]}, "ground_state": {"method": "r²SCAN", "program": "dft", "energy_above_hull_meV_per_atom": 36}, "notes_on_the_results": {"notes": ["By their coarse meshes of k-points, the list's energies can be several meV off.", "Spins are opposed in 1/3 of the Co2–Co2 pairs at 2.71 Å and in none at 3.83 Å. DFT often gives a metal weak moments that the real one lacks, so this one's may not be real.", "This is the lowest state found from 11 collinear starts. The list's distances and energies, per magnetic atom, are from rougher runs with fewer k-points, on the structure relaxed from parallel spins. With the two compared states relaxed and with the full k-points, this state lies 5.1 meV per magnetic atom below the state without moments. The atoms that count as magnetic here are 6/7 of the Co."]}}